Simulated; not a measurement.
{"formula": "InAl3(BO3)4", "space_group": "R32", "property": "infrared spectrum", "method": {"name": "r²SCAN, from the harmonic vibrations at Γ and the Born charges", "program": "dft", "known_error": "In our tests of r²SCAN on 200 measured infrared and Raman lines of 41 crystals, half of the frequencies were within 1.6% and nine in ten within 7%, soft ones worst, but no intensity was compared with a measurement."}, "notes": ["By symmetry, the optical modes are 7A1, seen in Raman spectra alone; 12A2, seen in infrared spectra alone; and 19E, seen in both Raman and infrared spectra.", "Only a few kinds of bond are examined in naming a mode's motion, so it may also stretch others.", "The lines are at their harmonic, transverse frequencies. Stability away from Γ wasn't calculated. Intensities are areas, averaged over directions and for a mole of the formula as it's written. A relative one has the largest as 100, and is null where symmetry forbids the line. Brackets give the direction of the field that is absorbed. Only the main shares of the kinetic energy are given.", "The remaining notes are on the crystal's structure and ground state.", "The gap in r²SCAN is typically 20 to 30% too narrow, by our tests."], "structure": {"cell": {"a": 9.249, "c": 7.129}, "sites": [["In", "3a", 0, 0, 0], ["Al", "9d", 0.556, 0, 0], ["B", "3b", 0, 0, 0.5], ["B", "9e", 0.446, 0, 0.5], ["O", "9e", 0.5932, 0, 0.5], ["O", "9e", 0.8513, 0, 0.5], ["O", "18f", 0.0324, 0.2145, 0.1828]], "relaxed_in": "r²SCAN", "starting_structure": "a calculated one from the Alexandria database"}, "values": {"infrared_active_lines": 31, "strongest_line_cm-1": 1284, "its_intensity_km_per_mol": 9240, "total_intensity_km_per_mol": 17852, "highest_polar_longitudinal_frequency_cm-1": 1453, "lines": [{"frequency_cm-1": 117, "symmetry": "A2 (∥ c)", "relative_intensity": 1, "raman_active": false, "kinetic_energy": "In 57%, O 32%"}, {"frequency_cm-1": 131, "symmetry": "E (⊥ c)", "relative_intensity": 2, "raman_active": true, "kinetic_energy": "In 64%, O 22%"}, {"frequency_cm-1": 229, "symmetry": "A2 (∥ c)", "relative_intensity": 0, "raman_active": false, "kinetic_energy": "O 77%, Al 15%", "motion": "turns BO₃ groups"}, {"frequency_cm-1": 237, "symmetry": "E (⊥ c)", "relative_intensity": 0, "raman_active": true, "kinetic_energy": "O 73%", "motion": "shifts BO₃ groups"}, {"frequency_cm-1": 245, "symmetry": "A2 (∥ c)", "relative_intensity": 0, "raman_active": false, "kinetic_energy": "O 89%", "motion": "turns BO₃ groups"}, {"frequency_cm-1": 266, "symmetry": "E (⊥ c)", "relative_intensity": 0, "raman_active": true, "kinetic_energy": "O 73%, Al 19%"}, {"frequency_cm-1": 268, "symmetry": "A1", "relative_intensity": null, "raman_active": true, "kinetic_energy": "O 58%, Al 28%", "motion": "shifts BO₃ groups"}, {"frequency_cm-1": 290, "symmetry": "A2 (∥ c)", "relative_intensity": 2, "raman_active": false, "kinetic_energy": "O 63%, Al 21%", "motion": "shifts BO₃ groups"}, {"frequency_cm-1": 312, "symmetry": "E (⊥ c)", "relative_intensity": 0, "raman_active": true, "kinetic_energy": "O 62%, Al 23%"}, {"frequency_cm-1": 330, "symmetry": "A2 (∥ c)", "relative_intensity": 1, "raman_active": false, "kinetic_energy": "O 65%, Al 29%"}, {"frequency_cm-1": 334, "symmetry": "E (⊥ c)", "relative_intensity": 5, "raman_active": true, "kinetic_energy": "O 90%", "motion": "turns BO₃ groups"}, {"frequency_cm-1": 373, "symmetry": "E (⊥ c)", "relative_intensity": 2, "raman_active": true, "kinetic_energy": "O 92%", "motion": "turns BO₃ groups"}, {"frequency_cm-1": 381, "symmetry": "A2 (∥ c)", "relative_intensity": 6, "raman_active": false, "kinetic_energy": "O 47%, Al 42%"}, {"frequency_cm-1": 389, "symmetry": "E (⊥ c)", "relative_intensity": 2, "raman_active": true, "kinetic_energy": "O 46%, Al 42%"}, {"frequency_cm-1": 403, "symmetry": "A1", "relative_intensity": null, "raman_active": true, "kinetic_energy": "O 67%, Al 32%"}, {"frequency_cm-1": 430, "symmetry": "E (⊥ c)", "relative_intensity": 2, "raman_active": true, "kinetic_energy": "O 81%"}, {"frequency_cm-1": 473, "symmetry": "A2 (∥ c)", "relative_intensity": 3, "raman_active": false, "kinetic_energy": "O 52%, Al 28%, B 19%", "motion": "stretches Al–O"}, {"frequency_cm-1": 494, "symmetry": "E (⊥ c)", "relative_intensity": 33, "raman_active": true, "kinetic_energy": "Al 53%, O 44%", "motion": "stretches Al–O"}, {"frequency_cm-1": 500, "symmetry": "E (⊥ c)", "relative_intensity": 3, "raman_active": true, "kinetic_energy": "O 50%, Al 38%", "motion": "stretches Al–O"}, {"frequency_cm-1": 509, "symmetry": "A2 (∥ c)", "relative_intensity": 2, "raman_active": false, "kinetic_energy": "O 52%, Al 30%, B 18%", "motion": "stretches Al–O"}, {"frequency_cm-1": 535, "symmetry": "E (⊥ c)", "relative_intensity": 2, "raman_active": true, "kinetic_energy": "O 56%, Al 38%", "motion": "stretches Al–O"}, {"frequency_cm-1": 561, "symmetry": "A1", "relative_intensity": null, "raman_active": true, "kinetic_energy": "O 69%, Al 29%", "motion": "stretches Al–O"}, {"frequency_cm-1": 611, "symmetry": "E (⊥ c)", "relative_intensity": 2, "raman_active": true, "kinetic_energy": "O 76%", "motion": "bends BO₃ groups"}, {"frequency_cm-1": 657, "symmetry": "A1", "relative_intensity": null, "raman_active": true, "kinetic_energy": "O 81%", "motion": "bends BO₃ groups"}, {"frequency_cm-1": 666, "symmetry": "A2 (∥ c)", "relative_intensity": 0, "raman_active": false, "kinetic_energy": "O 83%", "motion": "bends BO₃ groups"}, {"frequency_cm-1": 670, "symmetry": "A2 (∥ c)", "relative_intensity": 17, "raman_active": false, "kinetic_energy": "B 66%, O 32%", "motion": "bends BO₃ groups"}, {"frequency_cm-1": 683, "symmetry": "E (⊥ c)", "relative_intensity": 0, "raman_active": true, "kinetic_energy": "O 77%, B 19%", "motion": "bends BO₃ groups"}, {"frequency_cm-1": 714, "symmetry": "E (⊥ c)", "relative_intensity": 1, "raman_active": true, "kinetic_energy": "O 76%, B 20%", "motion": "bends BO₃ groups"}, {"frequency_cm-1": 755, "symmetry": "E (⊥ c)", "relative_intensity": 2, "raman_active": true, "kinetic_energy": "O 55%, B 43%", "motion": "bends BO₃ groups"}, {"frequency_cm-1": 767, "symmetry": "A2 (∥ c)", "relative_intensity": 3, "raman_active": false, "kinetic_energy": "B 64%, O 35%", "motion": "bends BO₃ groups"}, {"frequency_cm-1": 983, "symmetry": "A1", "relative_intensity": null, "raman_active": true, "kinetic_energy": "O 100%", "motion": "stretches B–O symmetrically"}, {"frequency_cm-1": 994, "symmetry": "E (⊥ c)", "relative_intensity": 0, "raman_active": true, "kinetic_energy": "O 98%", "motion": "stretches B–O symmetrically"}, {"frequency_cm-1": 1023, "symmetry": "A1", "relative_intensity": null, "raman_active": true, "kinetic_energy": "O 96%", "motion": "stretches B–O symmetrically"}, {"frequency_cm-1": 1284, "symmetry": "E (⊥ c)", "relative_intensity": 100, "raman_active": true, "kinetic_energy": "B 73%, O 26%", "motion": "stretches B–O antisymmetrically"}, {"frequency_cm-1": 1298, "symmetry": "A2 (∥ c)", "relative_intensity": 0, "raman_active": false, "kinetic_energy": "B 71%, O 28%", "motion": "stretches B–O antisymmetrically"}, {"frequency_cm-1": 1299, "symmetry": "E (⊥ c)", "relative_intensity": 0, "raman_active": true, "kinetic_energy": "B 74%, O 25%", "motion": "stretches B–O antisymmetrically"}, {"frequency_cm-1": 1343, "symmetry": "E (⊥ c)", "relative_intensity": 0, "raman_active": true, "kinetic_energy": "B 67%, O 33%", "motion": "stretches B–O antisymmetrically"}, {"frequency_cm-1": 1354, "symmetry": "A1", "relative_intensity": null, "raman_active": true, "kinetic_energy": "B 70%, O 29%", "motion": "stretches B–O antisymmetrically"}]}, "ground_state": {"method": "r²SCAN", "program": "dft", "energy_above_hull_meV_per_atom": 10, "magnetic_order": "none"}, "notes_on_the_results": {"notes": ["The Born charges, as means over directions and each element's atoms, are 3.51 for In, 3.19 for Al, 2.26 for B and −1.84 for O. A line's dipole needn't follow from the mean Born charges, since their principal values run from 1.14 to 3.06 for B and from −2.57 to −1.21 for O."]}, "run_times": {"this_property": ["r²SCAN DFPT Γ-point phonons, permittivity and Born charges with their ground state (20 atoms, 4×4×4 k-mesh, further k-points of its own for the field's response): 40 s on 16 vCPUs (Intel Xeon)."]}}